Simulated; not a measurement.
{"conductor": "NiAl (CsCl type)", "boundary": "Σ7 (321)[-111] symmetric tilt boundary", "disorientation_deg": 38.2, "guest": "F as an interstitial", "series": ["The resistance that guests add to the Σ7 (321)[-111] symmetric tilt boundary of NiAl (CsCl type)", "The resistance that F adds to conductors' grain boundaries"], "method": "Landauer transmission at zero bias between two semi-infinite perfect crystals, from plane-wave PAW DFT in our DFT code, in r²SCAN, PBEsol and LAK (the meta-GGA of Lebeda, Aschebrock and Kümmel), all on one structure. The junction's potential comes from a slab of 385 atoms, with about 15 Å or more of each crystal, k-points that span 38 Å or more, a Gaussian smearing of 0.1 eV and no search for lower electronic states. Each crystal's potential comes from a bulk run of its own. The plane waves fade out smoothly around 570 eV in r²SCAN, 510 eV in PBEsol and 570 eV in LAK. The conductance per area, G, is averaged over the electrons' energies at 300 K, with the atoms at rest, and is summed over 177 inequivalent k-points in r²SCAN, which the program refined. With G₁ and G₂ the perfect crystals' ballistic conductances, the specific resistance is 1/G − (1/G₁ + 1/G₂)/2, a formula that takes the arriving electrons' directions to be randomised. 1 fΩ m² is 10⁻¹⁵ Ω m². Those sizes and methods are of the cell with 1.09 guests per nm². The clean boundary has the same cutoffs, in its own repeat.", "structure_found_by": "The clean boundary is flat, ordered and at 0 K. 787 trials on interatomic potentials, ranked by the learned potential PET-MAD, proposed its forms, at the crystal's own composition. r²SCAN relaxed the best in a periodic bicrystal, whose boundaries are about 13 Å apart, and this is the lowest that ended soundly, or the simplest that ties with it. It was then set between two perfect crystals at r²SCAN's lattice, which were held at the offset of that bicrystal's grains, and r²SCAN relaxed the 20 Å between them again, in a slab with about 7 Å or more of each. At 1.09 guests per nm², a learned potential proposed the guest's sites, r²SCAN relaxed 13 of them, and the lowest sound one was taken. Every cell was relaxed as a bicrystal with guests at one of its two boundaries, whose grains could part and slide, and then between perfect crystals as the clean one was. The guests are an ordered array, and not a random one. The dilute guest had no moment over 0.1 μB, so no cell has spin.", "tests": "On 15 ordered grain boundaries in 11 conductors, 25 Å of each crystal in the slab changed the resistance by at most 0.5%. Relaxing a region about 10 Å thicker around each of those boundaries changed its resistance by at most 2%. As a second code, SIESTA with TBtrans repeated 200 of our smaller ordered boundaries in PBEsol, on the same structures and by the same formula. Of those, 95 had a guest, and 183 were drawn at random. It gave no result on 2 more. Our DFT code's whole resistance differed from SIESTA's by a median 1.3%, and by at most 20%. In seven null tests, in which the guest was the host's own atom in a shaken supercell, the resistance came within 1.5% of the clean boundary's, and our margin for a real change is twice that. Without the refined run, what the guests add in the main method moved by a median 0.2% of the clean boundary's resistance, and by at most 3%, in 51 cells of 19 cases. A null test at copper's coherent twin was then 3.6% off, so without that run the margin is 7% at a boundary that reflects under a tenth.", "lab_check": "We found no usable measurement of what a known amount of an impurity adds to a boundary's resistance. On elemental metals' clean boundaries this method missed its lab check, as in earlier studies, since real polycrystals resisted up to several times as much.", "the_dilute_site": {"about": "In r²SCAN, PBEsol and RPBE, on r²SCAN's structures, scaled to each method's lattice, at a fixed length and at 0 K. A negative energy favours the boundary over the guest's lowest such site in the bulk. In 20 tests, twice the area moved such an energy by about 0.04 eV on average (3 to 6% of the mean size), and by 0.2 eV at most. The lab check above isn't of these energies.", "sort": "an added atom", "distance_from_the_boundary's_plane_A": 1.42, "segregation_energy_eV": {"r²SCAN": -1.96, "PBEsol": -1.92, "RPBE": -1.79}}, "by_coverage": [{"guests_per_nm2": 1.09, "guests'_spacing_along_their_rows_and_between_those_A": [9.1, 10.1], "doubts": ["Some of these results are doubtful; see the notes after them."], "results": {"r²SCAN": {"specific_resistance_fOhm_m2": 0.857, "conductance_per_fOhm_m2": 0.5511, "perfect_crystal's_ballistic_conductance_per_fOhm_m2": 1.04, "percent_of_channels_reflected": 47.2, "program's_estimate_of_the_k_sum's_error_in_the_conductance_percent": 0.7}, "PBEsol": {"specific_resistance_fOhm_m2": 0.816, "conductance_per_fOhm_m2": 0.5648, "perfect_crystal's_ballistic_conductance_per_fOhm_m2": 1.05, "percent_of_channels_reflected": 46.1, "program's_estimate_of_the_k_sum's_error_in_the_conductance_percent": 0.7}, "LAK": {"specific_resistance_fOhm_m2": 0.916, "conductance_per_fOhm_m2": 0.5331, "perfect_crystal's_ballistic_conductance_per_fOhm_m2": 1.04, "percent_of_channels_reflected": 48.8, "program's_estimate_of_the_k_sum's_error_in_the_conductance_percent": 0.8}}, "clean_boundary's_specific_resistance_fOhm_m2": {"r²SCAN": 0.739, "PBEsol": 0.71, "LAK": 0.79}, "added_resistance_fOhm_m2": {"r²SCAN": 0.117, "PBEsol": 0.106, "LAK": 0.126}, "added_as_percent_of_the_clean": {"r²SCAN": 16, "PBEsol": 15, "LAK": 16}, "agreement": "All 3 methods with a value have it raise the resistance, by 15% to 16%.", "in_r²SCAN": {"guest's_neighbours_within_1.25_times_its_shortest_bonds_A": {"Al": [1.89, 1.93, 2.14]}, "widening_over_the_clean_boundary_A": 0.21, "grains'_slide_from_the_start_A": 0.05, "largest_change_in_a_distance_under_3.5_A_from_the_start_A": 0.08, "guest's_Bader_charge_e": -1.05}, "notes_on_the_results": {"doubts": ["In r²SCAN and PBEsol and LAK this cell or the clean one lacks the second, refined self-consistent run, so their difference is less sure."]}}], "the_boundary": {"about": "In r²SCAN, for the clean boundary in the periodic bicrystal. A bond joins unlike atoms within 3.1 Å. An atom is disturbed if its neighbours lie, as a root mean square, over a tenth of the shortest bond from their places in either grain.", "lattice_constants_A": [2.864, 2.864, 2.864], "energy_J_m2": 1.101, "excess_volume_A3_per_A2": 0.23, "repeat's_area_A2": 30.7, "the_boundary's_plane_is": "no mirror or glide plane", "disturbed_atoms_per_nm2": 52.1, "net_bonds_missing_per_nm2": 16.3, "shortest_distances_A": {"bicrystal": {"Al–Al": 2.64, "Al–Ni": 2.34, "Ni–Ni": 2.56}, "bulk": {"Al–Al": 2.86, "Al–Ni": 2.48, "Ni–Ni": 2.86}}}, "structure_at_1.09_guests_per_nm2": {"guest's_place_among_the_atoms_between_counted_from_0": 64, "repeat_in_the_plane_A": [[8.267, -6.1864, 0.0], [6.6136, 6.1864, 0.0]], "lower_crystal": {"fills_the_heights_below_A": 3.943, "vectors_A": [[-4.9602, 0.0, 0.0], [-1.6534, -6.1864, 0.0], [1.6534, 2.2094, 0.7654]], "atoms_A": [["Ni", 1.578, 3.884, 4.326], ["Al", 2.405, 4.326, 6.622]]}, "atoms_between_A": [["Al", 12.32, -2.299, 4.337], ["Al", 9.007, 3.888, 4.304], ["Al", 7.362, -2.3, 4.33], ["Ni", 9.844, -2.306, 4.355], ["Ni", 6.528, 3.884, 4.326], ["Ni", 4.872, -2.304, 4.334], ["Al", 13.974, -0.096, 5.105], ["Al", 4.052, -0.081, 5.081], ["Al", 9.016, -0.098, 5.095], ["Ni", 11.494, -0.093, 5.093], ["Ni", 1.57, -0.083, 5.079], ["Ni", 6.533, -0.07, 5.074], ["Al", 9.013, -4.074, 5.886], ["Al", 5.708, 2.133, 5.867], ["Al", 10.669, 2.105, 5.85], ["Ni", 6.532, -4.077, 5.853], ["Ni", 3.221, 2.132, 5.871], ["Ni", 8.19, 2.125, 5.828], ["Al", 10.671, -1.863, 6.663], ["Al", 7.353, 4.331, 6.61], ["Al", 5.715, -1.852, 6.602], ["Ni", 8.185, -1.857, 6.635], ["Ni", 4.882, 4.315, 6.66], ["Ni", 3.213, -1.872, 6.562], ["Al", 7.344, 0.368, 7.36], ["Ni", 4.863, 0.384, 7.353], ["Al", 2.383, 0.358, 7.368], ["Al", 12.309, 0.333, 7.387], ["Ni", 9.816, 0.353, 7.398], ["Ni", 8.165, -5.864, 7.43], ["Al", 9.019, 2.572, 8.124], ["Ni", 4.886, -3.644, 8.138], ["Al", 7.36, -3.652, 8.14], ["Al", 4.049, 2.562, 8.196], ["Ni", 6.542, 2.614, 8.203], ["Ni", 9.848, -3.641, 8.236], ["Al", 4.038, -1.435, 8.766], ["Ni", 8.223, 4.744, 8.87], ["Ni", 6.595, -1.437, 8.896], ["Al", 9.043, -1.401, 8.935], ["Al", 5.717, 4.785, 9.005], ["Ni", 11.56, -1.417, 8.998], ["Ni", 8.125, 0.897, 9.613], ["Al", 5.678, 0.803, 9.619], ["Al", 10.643, 0.769, 9.657], ["Ni", 3.151, 0.738, 9.674], ["Ni", 13.067, 0.787, 9.691], ["Al", 8.975, -5.504, 9.725], ["Ni", 8.206, -3.248, 10.387], ["Al", 5.759, -3.143, 10.451], ["Ni", 9.856, 3.024, 10.45], ["Al", 10.719, -3.112, 10.518], ["Ni", 4.89, 3.056, 10.527], ["Al", 7.376, 3.188, 10.548], ["Ni", 4.726, -1.04, 10.886], ["Al", 7.322, -1.027, 11.206], ["Al", 2.372, -0.988, 11.39], ["Al", 12.353, -0.974, 11.575], ["Ni", 6.632, 1.326, 11.759], ["Ni", 11.496, 1.371, 11.836], ["Al", 9.093, 1.099, 11.838], ["Ni", 1.602, 1.324, 11.851], ["Al", 7.371, -4.935, 11.856], ["Al", 4.135, 1.118, 11.876], ["F", 9.058, -0.827, 11.918], ["Ni", 6.708, 5.296, 12.148], ["Al", 4.211, -2.658, 12.823], ["Al", 9.106, -2.764, 12.827], ["Al", 5.761, 3.25, 12.875], ["Ni", 5.751, -0.617, 12.883], ["Ni", 8.356, 3.238, 12.908], ["Ni", 11.573, -2.971, 12.925], ["Ni", 6.714, -2.921, 12.997], ["Al", 12.389, 1.098, 13.987], ["Al", 7.42, 1.033, 14.008], ["Al", 2.489, 1.052, 14.015], ["Ni", 8.28, -5.082, 14.022], ["Ni", 9.925, 1.303, 14.033], ["Ni", 4.926, 1.229, 14.128], ["Ni", 13.19, -1.244, 14.482], ["Al", 7.45, 4.973, 14.508], ["Al", 10.708, -1.161, 14.527], ["Ni", 3.315, -1.237, 14.707], ["Ni", 8.195, -1.294, 14.722], ["Al", 5.784, -1.299, 14.953], ["Ni", 3.401, 2.837, 15.5], ["Ni", 8.346, 2.835, 15.509], ["Al", 9.16, -3.392, 15.517], ["Ni", 6.731, -3.45, 15.562], ["Al", 5.857, 2.846, 15.568], ["Al", 10.803, 2.822, 15.596], ["Ni", 11.568, 0.569, 16.182], ["Al", 9.091, 0.548, 16.195], ["Ni", 1.631, 0.529, 16.193], ["Al", 14.052, 0.505, 16.199], ["Al", 4.119, 0.56, 16.279], ["Ni", 6.612, 0.597, 16.275], ["Ni", 9.984, -1.63, 16.953], ["Al", 12.438, -1.605, 16.958], ["Ni", 6.681, 4.565, 16.982], ["Al", 2.505, -1.619, 17.026], ["Al", 7.482, -1.635, 17.059], ["Ni", 4.961, -1.643, 17.136], ["Al", 2.509, 2.343, 17.753], ["Al", 7.476, 2.356, 17.784], ["Al", 5.82, -3.864, 17.795], ["Ni", 8.293, -3.871, 17.785], ["Ni", 4.982, 2.354, 17.796], ["Ni", 9.93, 2.339, 17.817], ["Ni", 13.245, 0.12, 18.514], ["Al", 10.769, 0.127, 18.52], ["Ni", 8.294, 0.153, 18.528], ["Al", 0.844, 0.13, 18.537], ["Ni", 3.307, 0.138, 18.558], ["Al", 5.807, 0.147, 18.573], ["Ni", 11.6, -2.07, 19.289], ["Al", 9.12, -2.069, 19.288], ["Al", 5.809, 4.122, 19.296], ["Ni", 8.28, 4.119, 19.333], ["Ni", 6.621, -2.069, 19.331], ["Al", 4.14, -2.075, 19.358], ["Al", 7.454, -4.292, 20.074], ["Al", 9.106, 1.899, 20.091], ["Al", 4.146, 1.906, 20.08], ["Ni", 9.933, -4.281, 20.051], ["Ni", 11.581, 1.892, 20.08], ["Ni", 6.625, 1.922, 20.079], ["Al", 12.425, -0.31, 20.829], ["Al", 7.468, -0.303, 20.838], ["Al", 2.501, -0.301, 20.85], ["Ni", 6.638, 5.874, 20.844], ["Ni", 9.947, -0.307, 20.837], ["Ni", 4.987, -0.3, 20.868], ["Al", 10.771, -2.517, 21.596], ["Al", 5.813, -2.523, 21.613], ["Al", 7.462, 3.671, 21.615], ["Ni", 4.986, 3.671, 21.604], ["Ni", 8.294, -2.517, 21.592], ["Ni", 9.943, 3.664, 21.624], ["Al", 9.118, -4.723, 22.367], ["Al", 10.772, 1.456, 22.376], ["Al", 5.812, 1.465, 22.376], ["Ni", 3.335, 1.461, 22.373], ["Ni", 6.641, -4.734, 22.374], ["Ni", 8.291, 1.457, 22.377]], "upper_crystal": {"fills_the_heights_above_A": 22.756, "vectors_A": [[4.9602, 0.0, 0.0], [1.6534, 6.1864, 0.0], [-1.6534, -2.2094, 0.7654]], "atoms_A": [["Ni", 1.677, 1.902, 20.077], ["Al", 0.851, 1.461, 22.373]]}}, "run_times": ["r²SCAN relaxation between two leads, in our DFT code (88 atoms): 15 s on one H200.", "r²SCAN relaxation of a bicrystal and its third vector, in our DFT code, 2 runs (204 to 205 atoms): 168 to 538 s each on 32 vCPUs (Intel Xeon).", "r²SCAN relaxation between two leads, in our DFT code (253 atoms): 1,673 s on 32 vCPUs (Intel Xeon).", "r²SCAN transmission in our DFT code (385 atoms): 426 s on one H100.", "PBEsol transmission in our DFT code (385 atoms): 286 s on one H100.", "LAK transmission in our DFT code (385 atoms): 528 s on one H100.", "r²SCAN transmission in our DFT code (132 atoms): 1,164 s on 32 vCPUs (AMD EPYC).", "PBEsol transmission in our DFT code (132 atoms): 1,404 s on 32 vCPUs (Intel Xeon).", "LAK transmission in our DFT code (132 atoms): 3,815 s on 32 vCPUs (AMD EPYC 9755)."]}